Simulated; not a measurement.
{"formula": "BaPd2In", "space_group": "Pmmn", "property": "electric field gradients and quadrupole couplings", "method": {"name": "r²SCAN", "program": "our DFT code", "known_error": "In our tests on 74 crystals, 83 quadrupole couplings of various elements lay typically 10% from the measured ones, and within 25% four times in five, though small ones can be far off."}, "notes": ["The gradients are for atoms at rest. Vzz is the tensor's principal value of largest size. A coupling is the size of eQVzz/h, for the isotope's tabulated quadrupole moment Q (Stone, IAEA, INDC(NDS)-0833, 2021).", "Spin–orbit coupling is left out, which can move the gradients at and beside In. In our tests it moved some heavy elements' by next to nothing, and Bi's in Bi₂Se₃ by over half.", "The gradient at Pd is what is left of large parts that cancel. In our repeats of gradients over 0.3 × 10²¹ V/m² that passed our other checks, our DFT code's and VASP's sizes differed by over a quarter at 3 of 36 sites of Pd and 12 of 55 of Pt."], "caution": "Some of these results are doubtful; see the notes after them.", "structure": {"origin_choice": 2, "cell": {"a": 4.639, "b": 7.288, "c": 6.129}, "sites": [["Ba", "2a", 0.25, 0.25, 0.1472], ["Pd", "4e", 0.25, 0.0561, 0.6216], ["In", "2b", 0.25, 0.75, 0.3587]], "relaxed_in": "r²SCAN", "starting_structure": "a calculated one from the Open Quantum Materials Database"}, "values": {"sites": {"Ba": {"Vzz_1e21_V_per_m2": -11.3, "asymmetry": 0.35, "isotope": "137Ba", "quadrupole_coupling_size_MHz": 64.7, "highest_NQR_line_MHz": 33.0}, "Pd": {"Vzz_1e21_V_per_m2": 9.28, "asymmetry": 0.18, "isotope": "105Pd", "quadrupole_coupling_size_MHz": 148, "highest_NQR_line_MHz": 44.1}, "In": {"Vzz_1e21_V_per_m2": 13.9, "asymmetry": 0.27, "Vzz_axis": "along c", "isotope": "115In", "quadrupole_coupling_size_MHz": 259, "highest_NQR_line_MHz": 42.9}}}, "ground_state": {"method": "r²SCAN", "program": "our DFT code", "energy_above_hull_meV_per_atom": 0, "magnetic_order": "none"}, "notes_on_the_results": {"notes": ["By Löwdin's projections, In's p orbital along the axis of Vzz holds 0.66 electrons, and the two across it 0.76 each on average. These counts move charge from anions to cations, so they compare only between sites with like neighbours, and to about 0.03 electron. In our tests an imbalance of under 0.2 electron followed the gradient poorly.", "At Ba and Pd, a coarser mesh of k-points may change the gradient by up to a quarter, or by 0.04 × 10²¹ V/m² where it is small."]}, "run_times": {"this_property": ["Our DFT code, r²SCAN single point with electric field gradients, 2 runs (8 atoms): 15 s (924 k-points) and 21 s (1,872 k-points) on 16 vCPUs (AMD EPYC).", "Our DFT code, r²SCAN single point (8 atoms, 420 k-points): 21 s on 4 vCPUs (AMD EPYC).", "Together these used 11 vCPU-minutes."]}}